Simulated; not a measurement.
{"formula": "YMn4B4", "space_group": "P2/c", "property": "a calculation that gave no result", "of": {"calculation": "magnetocrystalline anisotropy", "settings": {"functional": "r2SCAN", "self-consistent": false}}, "method": {"name": "magnetocrystalline anisotropy, for the crystal as relaxed in r²SCAN", "program": "dft"}, "notes": ["The remaining notes are on the crystal's structure and ground state.", "r²SCAN can give a metal moments that are too large, or that the real one lacks, and can choose the wrong order."], "caution": "The crystal's structure or ground state is in some doubt; see the notes after the results.", "structure": {"cell": {"a": 7.087, "b": 3.943, "c": 9.944, "beta": 134.55}, "sites": [["Y", "2e", 0, 0.2189, 0.25], ["Mn", "4g", 0.2513, 0.1333, 0.1211], ["Mn", "4g", 0.4761, 0.3683, 0.862], ["B", "4g", 0.1259, 0.3603, 0.5761], ["B", "4g", 0.4893, 0.1329, 0.0642]], "relaxed_in": "r²SCAN", "starting_structure": "a calculated one from the Alexandria database"}, "ground_state": {"method": "r²SCAN", "program": "dft", "energy_above_hull_meV_per_atom": 78, "magnetic_order": "antiferromagnetic"}, "notes_on_the_results": {"notes": ["The anisotropy is not settled, since the spins' response to spin–orbit coupling comes out unstable. An unstable response may be the method's fault, or the calculated collinear order may be no minimum.", "The remaining notes are on the crystal's structure and ground state.", "The crystal's relaxation began in space group P4_2/n with 18 atoms in the primitive cell, and didn't keep that symmetry.", "Learned potentials relaxed some other structures of this formula and put them higher, and DFT didn't calculate them, so one may still be lower.", "Against the structure on which the magnetic orders were first compared, the lowest one's relaxation strains the crystal by up to 1.8% and shifts atoms by up to 0.12 Å."]}, "run_times": {"this_calculation": ["r²SCAN single point with force-theorem magnetic anisotropy, stopped by an error, 3 runs (18 atoms, 216 k-points, spin-polarised): 1.7 to 5.5 min each on 16 vCPUs, summing to 9.4 min."]}}